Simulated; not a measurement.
{"formula": "Sc6RhPd5", "space_group": "Cmmm", "property": "electric field gradients and quadrupole couplings", "method": {"name": "r²SCAN", "program": "dft", "known_error": "In our tests on 74 crystals, 83 quadrupole couplings of various elements lay typically 10% from the measured ones, and within 25% four times in five, though small ones can be far off."}, "notes": ["The gradients are for atoms at rest. Vzz is the tensor's principal value of largest size. A coupling is the size of eQVzz/h, for the isotope's tabulated quadrupole moment Q (Stone, IAEA, INDC(NDS)-0833, 2021). A site's number counts its element's sites in the structure's order."], "caution": "Some of these results are doubtful; see the notes after them.", "structure": {"cell": {"a": 4.637, "b": 13.904, "c": 6.57}, "sites": [["Sc", "4k", 0, 0, 0.2452], ["Sc", "8n", 0, 0.3355, 0.2475], ["Rh", "2b", 0.5, 0, 0], ["Pd", "2c", 0.5, 0, 0.5], ["Pd", "4i", 0, 0.1671, 0], ["Pd", "4j", 0, 0.1674, 0.5]], "relaxed_in": "r²SCAN", "starting_structure": "a calculated one from the Alexandria database"}, "values": {"sites": {"Sc1": {"Vzz_1e21_V_per_m2": 0.43, "asymmetry": 0.76, "Vzz_axis": "along b", "isotope": "45Sc", "quadrupole_coupling_size_MHz": 2.3, "highest_NQR_line_MHz": 0.462}, "Sc2": {"Vzz_1e21_V_per_m2": -0.33, "asymmetry": 0.39, "Vzz_axis": "along its bonds to Pd and Rh", "isotope": "45Sc", "quadrupole_coupling_size_MHz": 1.75, "highest_NQR_line_MHz": 0.368}, "Rh": {"Vzz_1e21_V_per_m2": null}, "Pd1": {"Vzz_1e21_V_per_m2": null}, "Pd2": {"Vzz_1e21_V_per_m2": null}, "Pd3": {"Vzz_1e21_V_per_m2": null}}}, "ground_state": {"method": "r²SCAN", "program": "dft", "energy_above_hull_meV_per_atom": 6, "magnetic_order": "none"}, "notes_on_the_results": {"notes": ["In 10²¹ V/m², Vzz comes out as −0.56 (asymmetry 0.53) at Rh, +1.33 (asymmetry 0.75) at Pd1, +0.8 (asymmetry 0.45) at Pd2 and −0.3 (asymmetry 0.84) at Pd3. That isn't given as a value, since it changes much with the k-points.", "At Sc2, a coarser mesh of k-points changes the gradient by 16%.", "Where the asymmetry is near 1, Vzz's sign and axis say little."]}, "run_times": {"this_property": ["r²SCAN single point with electric field gradients, 2 runs (12 atoms): 10 s (432 k-points) and 19 s (900 k-points) on 16 vCPUs (AMD EPYC)."]}}